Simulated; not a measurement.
{"formula": "Cu2InBS4", "space_group": "I-4", "property": "large polarons", "method": {"name": "r²SCAN, by Fröhlich's model and Feynman's solution of it, from the band masses, the Born charges and the vibrations at Γ", "program": "dft", "known_error": "In our tests on six simple semiconductors and halides, the electrons' coupling lay within 20% of the value that follows from measurements in five (listed by Devreese, arXiv:cond-mat/0004497) and was half of it in CuCl (whose measured phonon we took from memory), and holes, edges of d or f bands and compounds of Pb, Bi or Po weren't tested."}, "notes": ["Spin–orbit coupling is left out. Where an edge is made of the levels of In, other than s levels, it can change that carrier's mass severalfold, and the other values change with the mass.", "Masses are in electron masses, at the polar phonons' energy from each band edge, and α is the Fröhlich coupling. The model leaves out short-range forces, which can trap a carrier whatever its α.", "Here k is in the reciprocal vectors of the cell that is given.", "The remaining notes are on the crystal's structure and ground state.", "r²SCAN puts Cu's and Ag's filled d levels too high, so such a compound's gap is typically 0.6 to 1.1 eV too narrow, and can close."], "structure": {"cell": {"a": 5.22, "c": 10.256}, "sites": [["Cu", "2a", 0, 0, 0], ["Cu", "2c", 0, 0.5, 0.25], ["In", "2b", 0, 0, 0.5], ["B", "2d", 0, 0.5, 0.75], ["S", "8g", 0.2027, 0.2654, 0.8564]], "relaxed_in": "r²SCAN", "starting_structure": "a calculated one, made by putting other elements into a structure from the Materials Project or the Crystallography Open Database and relaxing it with the learned potential PET-OMat"}, "values": {"electron_frohlich_coupling": 0.311, "electron_polaron_binding_meV": 11, "electron_polaron_mass_m_e": 0.24, "hole_frohlich_coupling": null, "hole_polaron_binding_meV": null, "hole_polaron_mass_m_e": null, "mean_longitudinal_polar_phonon_meV": 36}, "ground_state": {"method": "r²SCAN", "program": "dft", "energy_above_hull_meV_per_atom": 27, "magnetic_order": "none"}, "notes_on_the_results": {"notes": ["ε∞ is 7.72 and ε₀ is 10.3, and 1/ε∞ − 1/ε₀, as a mean over directions, is 0.0322. The longitudinal polar modes that screen most lie between 15 and 75 meV. One mean stands for them only roughly.", "Electrons, at Γ: the conductivity mass is 0.23, and α uses ⟨√m⟩² = 0.23. Summed over the polar modes, α is 0.31, and with a mean phonon of 36 meV the length √(ħ/2mω) is 21.4 Å. The polaron is bound by 11.3 meV, and its mass is 0.24.", "Holes, at a point near k = (0.02, 0.55, 0): the conductivity mass is 1.1, and α uses ⟨√m⟩² = 1.1. Summed over the polar modes, α is 0.69, and with a mean phonon of 36 meV the length √(ħ/2mω) is 9.6 Å. The polaron is bound by 25.4 meV, and its mass is 1.3. None of these numbers for the holes counts as a value, since in r²SCAN another valley at a point near k = (0.18, 0, 0.25), or a flat stretch of the band, lies within 0.05 eV of their edge, and the model leaves that out."]}, "run_times": {"this_property": ["r²SCAN DFPT Γ-point phonons, permittivity and Born charges with their ground state (8 atoms, 5×5×5 k-mesh, further k-points of its own for the field's response): 46 s on 16 vCPUs (AMD EPYC).", "r²SCAN single point with band energies, 5 runs (8 atoms, 75 k-points): from 6 s (bands at 1 k-point) to 26 s (bands at 197 k-points) on 4 vCPUs (AMD EPYC), summing to 60 s.", "Together these used 16 vCPU-minutes."]}}